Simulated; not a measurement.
{"formula": "MoNiAsO", "space_group": "P4/nmm", "property": "a calculation that gave no result", "of": {"calculation": "magnetocrystalline anisotropy", "settings": {"functional": "r2SCAN", "self-consistent": false}}, "method": {"name": "magnetocrystalline anisotropy, for the crystal as relaxed in r²SCAN", "program": "dft"}, "notes": ["The remaining notes are on the crystal's structure and ground state.", "r²SCAN can give a metal moments that are too large, or that the real one lacks, and can choose the wrong order."], "caution": "The crystal's structure or ground state is in some doubt; see the notes after the results.", "structure": {"origin_choice": 2, "cell": {"a": 3.463, "c": 8.159}, "sites": [["Mo", "2c", 0.25, 0.25, 0.3465], ["Ni", "2a", 0.75, 0.25, 0], ["As", "2c", 0.25, 0.25, 0.805], ["O", "2b", 0.75, 0.25, 0.5]], "relaxed_in": "r²SCAN", "starting_structure": "a calculated one from the Open Quantum Materials Database"}, "ground_state": {"method": "r²SCAN", "program": "dft", "energy_above_hull_meV_per_atom": 392, "magnetic_order": "antiferromagnetic", "kind_of_order_is_decided_in_this_method": false}, "notes_on_the_results": {"notes": ["The anisotropy is not settled, since the spins' response to spin–orbit coupling could not be solved.", "The remaining notes are on the crystal's structure and ground state.", "Relaxing the crystal in its magnetic order failed or led to another order, so its structure is not its own minimum.", "In the search of magnetic orders, one start lost its moments as it relaxed, and ended about 20 meV per atom below the ground state that is given, in another structure. So the crystal has a lower form."]}, "run_times": {"this_calculation": ["r²SCAN single point with force-theorem magnetic anisotropy, stopped by an error (16 atoms, 216 k-points, spin-polarised): 2.3 min on 16 vCPUs (Intel Xeon)."]}}